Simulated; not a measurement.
{"formula": "CoP3", "space_group": "Im-3", "property": "relaxed structure and ground state", "method": {"name": "r²SCAN+D3", "program": "dft", "in_general": "The crystal is relaxed with density functional theory in a plane-wave PAW code, using r²SCAN+D3, with spin. That is r²SCAN, a meta-GGA functional, with the D3(BJ) correction for dispersion forces. DFT starts from a learned potential's guess (PET-MAD or PET-OMat) where that lies near the starting structure, and from the starting structure too where the guess goes far. A few collinear magnetic orders are tried wherever a moment survives, and the relaxation keeps the starting symmetry unless such an order lowers it. All this is at 0 K, for perfectly ordered crystals, without zero-point energy, spin–orbit coupling or a Hubbard U. D3 adds an attraction between pairs of atoms, whose strength goes by their elements and their numbers of neighbours. It is used with Becke–Johnson damping and without its three-body term. D4 has one, but its pair terms differ too, since they depend on charges and have other fitted numbers. In the binding between layers, chains or molecules, that difference outweighed the triples in about half of 38 crystals that we compared. For some elements the pairs' strength can change abruptly with the number of neighbours, which put steps of up to 75 meV per atom in the energies of their measured crystals as we scaled the cells. Such steps turned up with Cr, Mn, Fe, Co, Ni, Ge, Mo, Tc, Ru, Pd, In, Sn, W, Re, Tl and Pb, though seldom with some of them.", "caveats": ["r²SCAN puts the magnetic metals Cr, Fe and Co too low in energy beside many of their compounds, so one that has been made can seem unstable, most of all where that element is among its competing phases. In our tests, the formation energies of CoSb, Co₂P, Zr₂Co, HfCo₂, FeGe, FeSi and Cr₃Si lay about 0.1 to 0.2 eV per atom above measured ones, but those of Pt's alloys with Cr or Fe (CrPt₃, FePt, FePt₃ and Fe₃Pt) lay about as far below."]}, "notes": ["r²SCAN puts the magnetic metals Cr, Fe and Co too low in energy beside many of their compounds, so one that has been made can seem unstable, most of all where that element is among its competing phases. In our tests, the formation energies of CoSb, Co₂P, Zr₂Co, HfCo₂, FeGe, FeSi and Cr₃Si lay about 0.1 to 0.2 eV per atom above measured ones, but those of Pt's alloys with Cr or Fe (CrPt₃, FePt, FePt₃ and Fe₃Pt) lay about as far below.", "The dispersion term of r²SCAN+D3 can change abruptly with an atom's number of neighbours. As we scaled measured crystals' cells, this put steps of up to 15 meV per atom in the energies of some with Co. We didn't check this crystal or its elements' references for such a step. One could make its cell and energy wrong."], "values": {"volume_Å3_per_atom": 14.0, "density_g_per_cm3": 4.5, "formation_energy_eV_per_atom": -0.55, "band_gap_eV": 0.0, "magnetic_order": "none"}, "structure": {"cell": {"a": 7.651}, "sites": [["Co", "8c", 0.25, 0.25, 0.25], ["P", "24g", 0, 0.1457, 0.3477]], "relaxed_in": "r²SCAN+D3", "starting_structure": "a measured one from the Crystallography Open Database", "before_relaxation": {"space_group": "Im-3", "cell": {"a": 7.711}, "sites": [["Co", "8c", 0.25, 0.25, 0.25], ["P", "24g", 0, 0.1451, 0.349]]}}, "measured": ["Measured at an unlisted temperature: a = 7.711 Å (Jeitschko et al., Zeitschrift für anorganische und allgemeine Chemie 626, 1112, 2000; COD 1526482). The relaxed volume is 2.3% smaller. In the measured cell, the relaxed fractional coordinates put every atom within 0.02 Å of its measured place."], "notes_on_the_results": {"notes": ["Relaxed CoP₃: space group Im-3, 16 atoms in the primitive cell, 14.00 Å³ per atom, 4.50 g/cm³", "Neighbours: Co has 6 P at 2.20 Å [CoP₆ octahedron, angles 84 to 96°]. P has 2 Co at 2.20 Å and 2 P at 2.23 and 2.33 Å. The shortest Co–Co distance is 3.83 Å.", "Formation energy: −0.550 eV per atom, from ferromagnetic fcc Co (space group Fm-3m; r²SCAN+D3 puts this form 24 meV per atom lower than hcp Co) and black P (space group Cmce; measured enthalpies start from red P or else from white P, which lies higher).", "Magnetism: no moments. No lower state came from starting with parallel spins.", "Band gap (r²SCAN+D3): none, as the valence and conduction bands overlap, by at least 0.06 eV. The density of states at the Fermi level, averaged over about 0.1 eV, is under 0.02 per eV per atom."]}, "run_times": {"this_calculation": ["r²SCAN+D3 single point, 5 runs (16 atoms): from 4 s (6×6×6 k-mesh, light settings) to 20 s (6×6×6 k-mesh, spin-polarised, light settings) on 4 vCPUs (AMD EPYC), summing to 53 s.", "r²SCAN+D3 relaxation (16 atoms, 6×6×6 k-mesh, 4 steps): 8 s on 16 vCPUs (AMD EPYC).", "r²SCAN+D3 single point with band energies, 2 runs (16 atoms, 6×6×6 k-mesh): 5 s (bands at 57 k-points) and 15 s (bands at 213 k-points) on 16 vCPUs.", "r²SCAN+D3 single point with band energies (16 atoms, 6×6×6 k-mesh, bands at 14 k-points): 6 s on 4 vCPUs (AMD EPYC).", "s-dftd3, D3 dispersion energies at several volumes (16 atoms): 1 s on 4 vCPUs (Intel Xeon).", "Together these used 11 vCPU-minutes."]}}